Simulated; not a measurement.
{"formula": "YRuB", "space_group": "P-6m2", "property": "relaxed structure and formation energy", "method": {"name": "r²SCAN", "program": "dft", "known_error": "On alloys and other crystals with few anions or none in our tests, it missed measured formation enthalpies by 0.05 eV per atom and volumes by 1.5% on average. Its competing phases and elements may have used any of our builds. Put on one zero, their energies agreed within 0.13 meV per atom in nine of ten, but about one magnetic run in fifty ended in another state."}, "notes": ["A learned potential took the relaxation's first steps, and DFT finished it. No distortion of lower symmetry was looked for, except any that an order of spins or orbitals brings, so the crystal may be unstable against one.", "The hull is built from a list of measured and predicted phases of these elements, in the same method. Most of those were relaxed by a learned potential and then loosely by DFT, which in a few left the potential's cell as it was.", "In our tests the cohesive energies of 22 transition metals missed by 0.4 eV per atom on average, and a compound carries its elements' errors in proportion.", "The states at the Fermi level are averaged over about 0.1 eV.", "The formation energy is relative to hcp Y (ferromagnetic in r²SCAN, unlike the real metal; the moments lower that metal by about 40 meV per Y atom), hcp Ru and α-rhombohedral B.", "Our list of phases has no other structure of this formula, so none was compared."], "structure": {"cell": {"a": 3.633, "c": 4.256}, "sites": [["Y", "1a", 0, 0, 0], ["Ru", "1d", "1/3", "2/3", 0.5], ["B", "1f", "2/3", "1/3", 0.5]], "relaxed_in": "r²SCAN", "before_relaxation": {"source": "a calculated one from the Alexandria database", "space_group": "P-6m2", "cell": {"a": 3.645, "c": 4.289}, "sites": [["Y", "1a", 0, 0, 0], ["Ru", "1d", "1/3", "2/3", 0.5], ["B", "1f", "2/3", "1/3", 0.5]]}}, "values": {"formation_energy_eV_per_atom": -0.492, "energy_above_hull_meV_per_atom": 65, "cohesive_energy_eV_per_atom": 6.03, "band_gap_eV": 0.0, "states_at_fermi_level_per_eV_per_atom": 0.4, "unenhanced_sommerfeld_coefficient_mJ_per_K2_per_mol_of_atoms": 0.95, "density_g_per_cm3": 6.85, "volume_Å3_per_atom": 16.22, "magnetic_order": "none", "dimensions_of_bonding": 3, "is_polar": false, "nearest_neighbours_Å": {"Ru–B": 2.1, "Y–Ru": 2.99}, "neighbours": {"Y": "6 Ru at 2.99 Å, 6 B at 2.99 Å and 6 Y at 3.63 Å [YB₆ trigonal prism]", "Ru": "3 B at 2.10 Å and 6 Y at 2.99 Å [RuB₃ trigonal plane]", "B": "3 Ru at 2.10 Å and 6 Y at 2.99 Å"}, "shortest_distances_of_other_pairs_Å": {"Ru–Ru": 3.63}, "lowest_mixture_of_other_formulas": [{"formula": "YRu2B2", "space_group": "Fddd", "share_of_atoms": 0.599, "formation_energy_eV_per_atom": -0.617, "structure_is_by_analogy": true}, {"formula": "Y7Ru3", "space_group": "Pnma", "share_of_atoms": 0.26, "formation_energy_eV_per_atom": -0.326, "structure_is_by_analogy": true}, {"formula": "Y2RuB6", "space_group": "Pbam", "share_of_atoms": 0.141, "formation_energy_eV_per_atom": -0.732, "structure_is_from": "the Materials Project"}], "energy_above_that_mixture_meV_per_atom": 65}, "notes_on_the_results": {"notes": ["No lower state came from starting with parallel or opposed spins."]}, "run_times": {"relaxation_and_ground_state": ["The learned potential PET-MAD, first guess at the structure, which DFT may not use (3 atoms): 12 s on 4 vCPUs (AMD EPYC).", "r²SCAN single point, 9 runs: from 4 s (3 atoms, 800 k-points, light settings) to 12 s (6 atoms, 400 k-points, spin-polarised, light settings) on 4 vCPUs, summing to 74 s.", "r²SCAN relaxation (3 atoms, 900 k-points, 5 steps): 11 s on 4 vCPUs (Intel Xeon).", "r²SCAN relaxation (3 atoms, 5,184 k-points, 4 steps): 10 s on 16 vCPUs (Intel Xeon).", "r²SCAN single point with band energies (3 atoms, 1,089 k-points, bands at 333 k-points): 7 s on 4 vCPUs (AMD EPYC).", "Together these used 9.6 vCPU-minutes."]}}